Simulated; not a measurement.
{"material": "amorphous Mg₀.₆Be₀.₄O₁ on GaN", "family": "amorphous insulators on GaN and silicon carbide", "design": {"channel": "GaN", "host": "Mg", "guest": "Be", "share": 0.4, "nitrogen": 0}, "what": "one cell of amorphous Mg₀.₆Be₀.₄O₁", "formula": "Be28Mg42O70", "method": "Quenched from the melt with the learned potential PET-MAD, which also gave the vibrations, and relaxed with its cell in r²SCAN (our DFT code). The gap with vibrations is from one snapshot, so its difference from the gap at rest is noisy. A gap is at Γ. It passes over one filled level for every 20 anions, and up to as many empty ones that are spread over fewer than ten atoms. The optical permittivity is from r²SCAN in VASP.", "check_against_measurements": {"summary": "Barriers for holes were compared with 18 photoemission values from three groups, mostly of simple oxides on GaN. A change of insulator within one group's values was 0.63 eV off, against 1.03 eV for predicting no change, but among the metal oxides alone it was hardly better than predicting no change. Barriers for electrons failed the same check (1.6 eV off, no better than no change), and oxynitrides, the interface's own dipole and the other properties are unchecked.", "properties": {"barrier for holes": {"bar": "missed, with an error in a change of 0.63 eV, where 0.5 was allowed and predicting no change gives 1.03", "least_change_taken_as_resolved": "0.65 eV"}}, "failed": {"barrier for electrons": "an error in a change of 1.63 eV, against a bar of 0.50 and 1.60 for predicting no change"}}, "known_limit": "Against 12 measured cases on GaN and SiC, ten of this method's conduction edges were within about 0.8 eV, as often high as low. MgO's was about 3 eV too low, and that of an oxide of Al and Ti 1.5 eV too high. So a change in the barrier for electrons between insulators was no better than predicting none.", "caveats": ["By our own rule, a cell is partly crystallised if its cations' strongest Bragg peak is over half a perfect crystal's. Glassy ones have 0.15 to 0.4 of it, and some lie between.", "The hybrid's gaps of these glasses can miss those of real films by about 2 eV either way. Silica's is 9.9 eV against a measured 8.9 (Afanas'ev and Stesmans, 2000), and MgO's barriers on GaN are 2.3 eV for holes and 0.1 for electrons, against a measured 1.2 and 2.8 (Supardan and colleagues, 2019)."], "quench_ps": 15.0, "partly_crystallised": false, "density_g_cm3": 2.772, "optical_permittivity_zz": 2.805, "gap_ev": {"r2scan": 4.025, "hse06": 5.026, "dielectric_dependent_pbe0": 6.786, "dielectric_dependent_pbe0_with_vibrations": 6.38}, "cations": {"Be": {"anions_around": 3.5, "median_bond_angstrom": 1.599}, "Mg": {"anions_around": 4.714, "median_bond_angstrom": 2.028}}, "largest_force_left_ev_angstrom": 0.023, "structure_from_learned_potential": {"lattice_angstrom": [[11.284, 0.0, 0.0], [0.0, 11.284, 0.0], [0.0, 0.0, 11.284]], "sites_fractional": [["O", 0.7848, 0.2381, 0.3795], ["Mg", 0.1366, 0.0498, 0.5739], ["Mg", 0.3305, 0.0186, 0.3536], ["Be", 0.6743, 0.4591, 0.6194], ["Mg", 0.3849, 0.8312, 0.5935], ["Mg", 0.7656, 0.0615, 0.1419], ["Be", 0.6121, 0.8686, 0.5982], ["Be", 0.7758, 0.3663, 0.4595], ["O", 0.3048, 0.6997, 0.509], ["O", 0.9678, 0.0289, 0.1803], ["O", 0.1937, 0.8283, 0.1322], ["O", 0.9829, 0.5476, 0.208], ["O", 0.3032, 0.9165, 0.8493], ["O", 0.6004, 0.0502, 0.0839], ["Mg", 0.0334, 0.6925, 0.8642], ["Mg", 0.816, 0.1532, 0.8588], ["Mg", 0.3402, 0.5034, 0.1611], ["Mg", 0.0324, 0.8877, 0.0632], ["O", 0.5067, 0.2263, 0.2145], ["O", 0.2404, 0.1774, 0.2343], ["Be", 0.9776, 0.1102, 0.0566], ["Be", 0.0194, 0.9855, 0.8332], ["O", 0.5726, 0.7889, 0.2464], ["O", 0.0774, 0.8489, 0.7903], ["Mg", 0.821, 0.8386, 0.8501], ["Be", 0.1111, 0.7885, 0.2364], ["O", 0.0864, 0.5588, 0.9648], ["O", 0.8375, 0.1573, 0.0271], ["O", 0.742, 0.5813, 0.6176], ["Be", 0.2461, 0.2788, 0.694], ["Mg", 0.4462, 0.7509, 0.3622], ["Be", 0.5269, 0.5017, 0.9645], ["O", 0.5345, 0.6021, 0.3839], ["O", 0.696, 0.4658, 0.4012], ["Mg", 0.0769, 0.4638, 0.8121], ["O", 0.0736, 0.0866, 0.7463], ["Mg", 0.5731, 0.3319, 0.8246], ["O", 0.3665, 0.2113, 0.7286], ["O", 0.4929, 0.3563, 0.4239], ["O", 0.2272, 0.5636, 0.7684], ["O", 0.4246, 0.4375, 0.8835], ["Be", 0.5628, 0.1051, 0.962], ["O", 0.1633, 0.9903, 0.4], ["O", 0.9837, 0.9393, 0.5895], ["Mg", 0.8242, 0.4993, 0.2859], ["Mg", 0.3674, 0.0714, 0.823], ["O", 0.6294, 0.0527, 0.3806], ["O", 0.8867, 0.468, 0.0053], ["Be", 0.519, 0.0281, 0.4711], ["Be", 0.8968, 0.9209, 0.2526], ["O", 0.8669, 0.1452, 0.6116], ["Mg", 0.5263, 0.8577, 0.8566], ["Mg", 0.8223, 0.462, 0.8444], ["Be", 0.993, 0.5343, 0.0617], ["O", 0.1158, 0.705, 0.3411], ["O", 0.526, 0.2331, 0.9642], ["O", 0.9726, 0.7979, 0.2137], ["Be", 0.2862, 0.7208, 0.1384], ["Mg", 0.2513, 0.5917, 0.3806], ["Be", 0.9096, 0.2892, 0.3611], ["O", 0.3037, 0.3858, 0.6057], ["Be", 0.1846, 0.3746, 0.5418], ["Mg", 0.7877, 0.0827, 0.4644], ["Be", 0.783, 0.2481, 0.6733], ["O", 0.0519, 0.7207, 0.5789], ["Be", 0.5593, 0.4713, 0.4041], ["O", 0.5052, 0.4886, 0.1098], ["O", 0.7346, 0.3438, 0.5882], ["O", 0.1436, 0.2437, 0.5682], ["Be", 0.8312, 0.6424, 0.7198], ["O", 0.1526, 0.3107, 0.796], ["O", 0.6735, 0.1926, 0.7542], ["Be", 0.002, 0.8199, 0.668], ["Mg", 0.6969, 0.6419, 0.4578], ["O", 0.0458, 0.236, 0.0497], ["Be", 0.6024, 0.0782, 0.7271], ["Be", 0.3015, 0.1201, 0.1285], ["O", 0.3209, 0.6452, 0.0308], ["Mg", 0.601, 0.2247, 0.362], ["O", 0.3854, 0.0211, 0.1739], ["Be", 0.2061, 0.8936, 0.7581], ["O", 0.0479, 0.0241, 0.9644], ["O", 0.555, 0.465, 0.6874], ["O", 0.5352, 0.7908, 0.6896], ["Mg", 0.6817, 0.8899, 0.3401], ["O", 0.7505, 0.391, 0.1635], ["O", 0.2911, 0.1288, 0.988], ["O", 0.867, 0.7737, 0.6935], ["O", 0.661, 0.4325, 0.9449], ["Mg", 0.8702, 0.823, 0.5072], ["Mg", 0.1553, 0.8258, 0.481], ["Mg", 0.0843, 0.1051, 0.2919], ["O", 0.2435, 0.4267, 0.2956], ["O", 0.9488, 0.5539, 0.738], ["O", 0.8748, 0.3022, 0.7807], ["Mg", 0.1292, 0.1732, 0.909], ["Mg", 0.6051, 0.6321, 0.7382], ["Be", 0.9789, 0.6741, 0.2997], ["O", 0.7166, 0.623, 0.0867], ["O", 0.1245, 0.4934, 0.5021], ["Mg", 0.1878, 0.6206, 0.614], ["Mg", 0.3658, 0.2809, 0.321], ["Mg", 0.5996, 0.8726, 0.0989], ["Mg", 0.311, 0.9265, 0.0255], ["O", 0.2623, 0.3905, 0.0535], ["O", 0.9108, 0.4129, 0.4258], ["Mg", 0.5736, 0.6211, 0.2028], ["Mg", 0.2579, 0.5218, 0.9372], ["Mg", 0.0679, 0.4379, 0.3421], ["Mg", 0.4277, 0.2678, 0.5653], ["O", 0.8722, 0.6571, 0.3937], ["O", 0.7518, 0.6316, 0.8374], ["Mg", 0.9548, 0.5654, 0.541], ["O", 0.4218, 0.1396, 0.4472], ["Mg", 0.0125, 0.2405, 0.6876], ["O", 0.4518, 0.8302, 0.0148], ["Mg", 0.1564, 0.3103, 0.1593], ["Mg", 0.828, 0.755, 0.1019], ["O", 0.0178, 0.2738, 0.2838], ["Be", 0.7508, 0.4847, 0.0534], ["Be", 0.5026, 0.0971, 0.1699], ["Mg", 0.8918, 0.3122, 0.0867], ["O", 0.5891, 0.0086, 0.609], ["O", 0.4414, 0.9069, 0.4448], ["Mg", 0.5924, 0.3341, 0.1004], ["O", 0.6887, 0.812, 0.5008], ["O", 0.5397, 0.0313, 0.845], ["Be", 0.9224, 0.0316, 0.6725], ["O", 0.8567, 0.9459, 0.3814], ["Be", 0.434, 0.7011, 0.986], ["O", 0.5349, 0.6392, 0.9147], ["Be", 0.6756, 0.677, 0.9489], ["O", 0.2373, 0.9121, 0.6263], ["O", 0.7697, 0.898, 0.1788], ["O", 0.3397, 0.6649, 0.2485], ["Mg", 0.3622, 0.2928, 0.9561], ["O", 0.9334, 0.78, 0.9717], ["O", 0.6795, 0.82, 0.9478], ["O", 0.8746, 0.9983, 0.8019], ["Mg", 0.3812, 0.4825, 0.7232]]}, "structure_after_r2scan": {"lattice_angstrom": [[11.317, 0.013, -0.081], [0.013, 11.275, -0.106], [-0.081, -0.106, 11.237]], "sites_fractional": [["O", 0.7875, 0.2359, 0.3726], ["Mg", 0.1349, 0.0498, 0.574], ["Mg", 0.3301, 0.0202, 0.3543], ["Be", 0.6704, 0.4541, 0.6157], ["Mg", 0.3844, 0.8333, 0.5933], ["Mg", 0.7681, 0.0681, 0.1467], ["Be", 0.6107, 0.8664, 0.5984], ["Be", 0.7757, 0.3648, 0.4555], ["O", 0.3041, 0.6973, 0.515], ["O", 0.967, 0.0307, 0.181], ["O", 0.1928, 0.8288, 0.1345], ["O", 0.9842, 0.5467, 0.209], ["O", 0.3052, 0.9144, 0.848], ["O", 0.6018, 0.054, 0.0867], ["Mg", 0.0345, 0.6926, 0.8641], ["Mg", 0.8155, 0.1514, 0.8567], ["Mg", 0.3429, 0.5051, 0.1628], ["Mg", 0.0324, 0.8889, 0.0652], ["O", 0.5061, 0.2292, 0.2167], ["O", 0.2412, 0.1779, 0.2345], ["Be", 0.9777, 0.1108, 0.0564], ["Be", 0.0191, 0.983, 0.8344], ["O", 0.5746, 0.7893, 0.2442], ["O", 0.0787, 0.8483, 0.7901], ["Mg", 0.8199, 0.8375, 0.8472], ["Be", 0.1102, 0.7901, 0.2384], ["O", 0.0869, 0.5609, 0.9677], ["O", 0.8379, 0.156, 0.0257], ["O", 0.7386, 0.5762, 0.6163], ["Be", 0.2458, 0.2783, 0.6962], ["Mg", 0.4493, 0.7523, 0.3589], ["Be", 0.5273, 0.5026, 0.9643], ["O", 0.536, 0.6029, 0.3808], ["O", 0.6953, 0.463, 0.3965], ["Mg", 0.0753, 0.4628, 0.8146], ["O", 0.0696, 0.0859, 0.7475], ["Mg", 0.5722, 0.3307, 0.8252], ["O", 0.3654, 0.2109, 0.7322], ["O", 0.4914, 0.3596, 0.4273], ["O", 0.2251, 0.5629, 0.7706], ["O", 0.4243, 0.4378, 0.8835], ["Be", 0.5638, 0.1067, 0.9644], ["O", 0.1633, 0.9905, 0.3992], ["O", 0.9844, 0.9361, 0.589], ["Mg", 0.8251, 0.5004, 0.2852], ["Mg", 0.3685, 0.0691, 0.8226], ["O", 0.6291, 0.0535, 0.3856], ["O", 0.8877, 0.4685, 0.0026], ["Be", 0.5187, 0.0278, 0.4739], ["Be", 0.896, 0.9217, 0.2523], ["O", 0.8669, 0.143, 0.6114], ["Mg", 0.528, 0.8566, 0.8567], ["Mg", 0.8204, 0.4621, 0.8421], ["Be", 0.9932, 0.5355, 0.0625], ["O", 0.1143, 0.7065, 0.3426], ["O", 0.5263, 0.2346, 0.9651], ["O", 0.9716, 0.7985, 0.2133], ["Be", 0.2845, 0.7217, 0.14], ["Mg", 0.2508, 0.5934, 0.3818], ["Be", 0.9112, 0.2895, 0.3589], ["O", 0.3013, 0.383, 0.6084], ["Be", 0.182, 0.3722, 0.5435], ["Mg", 0.7912, 0.0847, 0.4613], ["Be", 0.7815, 0.2465, 0.6716], ["O", 0.0521, 0.7181, 0.5795], ["Be", 0.5589, 0.4719, 0.4012], ["O", 0.5069, 0.4904, 0.11], ["O", 0.7303, 0.3377, 0.5821], ["O", 0.1403, 0.2419, 0.5693], ["Be", 0.8298, 0.6399, 0.7183], ["O", 0.1526, 0.3101, 0.7981], ["O", 0.672, 0.192, 0.7526], ["Be", 0.0015, 0.8176, 0.6677], ["Mg", 0.6967, 0.6408, 0.4584], ["O", 0.0456, 0.237, 0.0491], ["Be", 0.6005, 0.0769, 0.7287], ["Be", 0.3043, 0.1214, 0.1288], ["O", 0.3231, 0.6481, 0.0314], ["Mg", 0.5985, 0.2249, 0.3673], ["O", 0.3877, 0.0222, 0.1745], ["Be", 0.2062, 0.8921, 0.7575], ["O", 0.0495, 0.0233, 0.9661], ["O", 0.5528, 0.4601, 0.6856], ["O", 0.5361, 0.7882, 0.6885], ["Mg", 0.6828, 0.891, 0.3402], ["O", 0.7532, 0.3922, 0.1599], ["O", 0.2924, 0.1283, 0.9882], ["O", 0.8668, 0.7701, 0.6911], ["O", 0.6611, 0.4344, 0.9428], ["Mg", 0.8689, 0.8223, 0.5058], ["Mg", 0.153, 0.8254, 0.4831], ["Mg", 0.0865, 0.1067, 0.2914], ["O", 0.2439, 0.428, 0.2958], ["O", 0.9478, 0.5517, 0.737], ["O", 0.8728, 0.3017, 0.78], ["Mg", 0.1293, 0.1718, 0.9096], ["Mg", 0.6046, 0.6291, 0.7364], ["Be", 0.9784, 0.6748, 0.2982], ["O", 0.7193, 0.6238, 0.0853], ["O", 0.1238, 0.4911, 0.5035], ["Mg", 0.1873, 0.6202, 0.6162], ["Mg", 0.3653, 0.2837, 0.3228], ["Mg", 0.6005, 0.8763, 0.0993], ["Mg", 0.3116, 0.9261, 0.025], ["O", 0.265, 0.3905, 0.0537], ["O", 0.9098, 0.413, 0.4265], ["Mg", 0.5805, 0.6213, 0.2015], ["Mg", 0.2581, 0.5219, 0.9392], ["Mg", 0.068, 0.4378, 0.3419], ["Mg", 0.4303, 0.2713, 0.5695], ["O", 0.8712, 0.6575, 0.3921], ["O", 0.7514, 0.6316, 0.8359], ["Mg", 0.9554, 0.564, 0.5418], ["O", 0.4234, 0.1412, 0.4499], ["Mg", 0.011, 0.2399, 0.6885], ["O", 0.4538, 0.8326, 0.0135], ["Mg", 0.1592, 0.3118, 0.1583], ["Mg", 0.826, 0.7599, 0.0963], ["O", 0.0205, 0.2741, 0.2851], ["Be", 0.7522, 0.4854, 0.0508], ["Be", 0.5033, 0.0994, 0.1716], ["Mg", 0.8922, 0.3133, 0.0818], ["O", 0.5833, 0.005, 0.6116], ["O", 0.4392, 0.907, 0.444], ["Mg", 0.5929, 0.3353, 0.103], ["O", 0.688, 0.8118, 0.5002], ["O", 0.541, 0.031, 0.847], ["Be", 0.9253, 0.0305, 0.6728], ["O", 0.8567, 0.9451, 0.3818], ["Be", 0.4347, 0.7032, 0.9855], ["O", 0.5349, 0.6396, 0.9138], ["Be", 0.6757, 0.6763, 0.9478], ["O", 0.2366, 0.9146, 0.6265], ["O", 0.7695, 0.9025, 0.1779], ["O", 0.3358, 0.6666, 0.2513], ["Mg", 0.3618, 0.2924, 0.9522], ["O", 0.9339, 0.7822, 0.9695], ["O", 0.6819, 0.8196, 0.9491], ["O", 0.8751, 0.9959, 0.8006], ["Mg", 0.3797, 0.484, 0.7246]]}, "run_times": ["r²SCAN and HSE06 on the channel's crystal in our DFT code (4 atoms): 11 s on 16 vCPUs (Intel Xeon).", "melt, quench and vibrations of the glass with PET-MAD, 6 runs (140 atoms): 1,570 to 3,437 s each on 4 vCPUs (AMD EPYC, Intel Xeon).", "r²SCAN relaxation of the glass in our DFT code, 6 runs (140 atoms): 161 to 598 s each on 16 vCPUs (Intel Xeon).", "levels of the glass in our DFT code, once with HSE06 and twice with dielectric-dependent PBE0, 6 runs (140 atoms): 346 to 838 s each on 16 vCPUs (Intel Xeon).", "melt and quench of the insulator on the channel with PET-MAD, 10 runs (323 atoms): 619 to 3,010 s each on 16 vCPUs (AMD EPYC, Intel Xeon).", "r²SCAN relaxation of the stack in our DFT code, 10 runs (413 atoms): 394 to 1,127 s each on 16 vCPUs (Intel Xeon)."]}